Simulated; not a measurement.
{"formula": "CsAsS", "space_group": "C2/m", "property": "relaxed structure and formation energy", "method": {"name": "r²SCAN+rVV10", "program": "dft"}, "notes": ["A learned potential took the relaxation's first steps, and DFT finished it. No distortion of lower symmetry was looked for, except any that an order of spins or orbitals brings, so the crystal may be unstable against one.", "The hull is built from a list of measured and predicted phases of these elements, in the same method. Most of those were relaxed by a learned potential and then loosely by DFT, which in a few left the potential's cell as it was.", "The formation energy is relative to bcc Cs, grey As and orthorhombic S₈.", "Our list of phases has no other structure of this formula, so none was compared."], "caution": "Some of these results are doubtful; see the notes after them.", "values": {"formation_energy_eV_per_atom": -0.851, "energy_above_hull_meV_per_atom": 50, "cohesive_energy_eV_per_atom": 3.16, "band_gap_eV": 0.68, "gap_is_direct": false, "least_direct_gap_eV": 0.76, "density_g_per_cm3": 4.1, "volume_Å3_per_atom": 32.42, "magnetic_order": "none", "dimensions_of_bonding": 3, "is_polar": false, "nearest_neighbours_Å": {"As–S": 2.18, "Cs–S": 3.46}, "neighbours": {"Cs": "5 S (2 at 3.46, 1 at 3.49 and 2 at 3.51 Å), 5 As (2 at 3.86, 2 at 4.06 and 1 at 4.12 Å) and 2 Cs at 3.97 Å", "As": "1 S at 2.18 Å, 2 As at 2.59 Å and 5 Cs (2 at 3.86, 2 at 4.06 and 1 at 4.12 Å)", "S": "1 As at 2.18 Å and 5 Cs (2 at 3.46, 1 at 3.49 and 2 at 3.51 Å)"}, "lowest_mixture_of_other_formulas": [{"formula": "Cs3AsS3", "space_group": "P2_1/c", "share_of_atoms": 0.778, "formation_energy_eV_per_atom": -1.158, "structure_is_by_analogy": true}, {"formula": "As", "share_of_atoms": 0.222}], "energy_above_that_mixture_meV_per_atom": 50}, "structure": {"cell": {"a": 12.781, "b": 3.975, "c": 7.939, "beta": 105.29}, "sites": [["Cs", "4i", 0.0851, 0, 0.3101], ["As", "4i", 0.3174, 0, 0.0361], ["S", "4i", 0.3601, 0, 0.3206]], "relaxed_in": "r²SCAN+rVV10", "before_relaxation": {"source": "a calculated one from the Alexandria database", "space_group": "C2/m", "cell": {"a": 12.814, "b": 4.141, "c": 8.13, "beta": 105.11}, "sites": [["Cs", "4i", 0.0903, 0, 0.3185], ["As", "4i", 0.3172, 0, 0.0322], ["S", "4i", 0.3658, 0, 0.3133]]}}, "notes_on_the_results": {"notes": ["With a gap as narrow as this crystal's, r²SCAN+rVV10 can put the wrong valley lowest, as it does in Ge.", "No moments survive from a start with parallel spins.", "The band gap is indirect, from the zone-boundary point k = (1, 0, −0.5) to the zone-boundary point k = (1, 0, 0). The least direct gap lies at the zone-boundary point k = (0, 0, 0.5). Here k is in the reciprocal axes of the conventional cell.", "At its size, the gap in r²SCAN+rVV10 is typically 20 to 40% too narrow, by our tests, and can be under half the real one."], "on_the_method": {"known_error": "On compounds with a large volume per atom in our tests, it missed measured formation enthalpies by 0.06 eV per atom and volumes by 1.7% on average. Its competing phases and elements may have used any of our builds. Put on one zero, their energies agreed within 0.13 meV per atom in nine of ten, but about one magnetic run in fifty ended in another state."}}, "run_times": {"relaxation_and_ground_state": ["The learned potential PET-MAD, first guess at the structure, which DFT may not use (6 atoms): 15 s on 4 vCPUs (AMD EPYC).", "r²SCAN+rVV10 single point, 2 runs (6 atoms): 9 s (60 k-points, spin-polarised) and 15 s (225 k-points) on 4 vCPUs (Intel Xeon).", "r²SCAN+rVV10 relaxation (6 atoms, 108 k-points, 8 steps): 17 s on 16 vCPUs (Intel Xeon).", "r²SCAN+rVV10 single point with band energies (6 atoms, 120 k-points, bands at 199 k-points): 8 s on 16 vCPUs (Intel Xeon).", "r²SCAN+rVV10 single point with band energies, 2 runs (6 atoms, 120 k-points): 10 s (bands at 10 k-points) and 13 s (bands at 28 k-points) on 4 vCPUs (Intel Xeon).", "Together these used 11 vCPU-minutes."]}}